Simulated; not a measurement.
{"formula": "MgFeV(P2O7)2", "space_group": "P1", "property": "band gap", "method": {"name": "HSE06, without phonons or spin–orbit coupling", "program": "dft", "known_error": "In our tests on 44 magnetic insulators of 3d metals, HSE06 missed the measured gap, mostly an edge of absorption, by 0.7 eV on average, and was usually too wide."}, "notes": ["HSE06 can hold up moments and open a false gap in a compound that is really a metal, as many with one d electron or a mixed valence are.", "Coordinates of k are in the reciprocal axes of the conventional cell.", "The remaining notes are on the crystal's structure and ground state.", "r²SCAN+U can choose the wrong magnetic order, or give one to a crystal that really has none."], "structure": {"cell": {"a": 4.85, "b": 6.878, "c": 8.245, "alpha": 90.44, "beta": 90.91, "gamma": 109.18}, "sites": [["Mg", "1a", -0.0012, 0.0039, -0.0023], ["Fe", "1a", 0.5796, 0.5604, 0.8564], ["V", "1a", 0.0235, 0.0294, 0.3794], ["P", "1a", 0.0252, 0.3906, 0.0886], ["P", "1a", 0.1947, 0.8153, 0.6845], ["P", "1a", 0.4203, 0.7914, 0.1873], ["P", "1a", 0.6094, 0.2113, 0.5907], ["O", "1a", 0.0719, 0.807, 0.516], ["O", "1a", 0.2034, 0.912, 0.1806], ["O", "1a", 0.202, 0.3418, 0.9485], ["O", "1a", 0.2371, 0.5541, 0.2097], ["O", "1a", 0.346, 0.6591, 0.7116], ["O", "1a", 0.4209, 0.2051, 0.4414], ["O", "1a", 0.4269, 0.0407, 0.7188], ["O", "1a", 0.5723, 0.8065, 0.0234], ["O", "1a", 0.6257, 0.8425, 0.3301], ["O", "1a", 0.6845, 0.4074, 0.6909], ["O", "1a", 0.7864, 0.4704, 0.0348], ["O", "1a", 0.8826, 0.1596, 0.5549], ["O", "1a", 0.9205, 0.1899, 0.1817], ["O", "1a", 0.9702, 0.8071, 0.8181]], "relaxed_in": "r²SCAN+U (U = 2.5 eV on Fe and 1 eV on V)", "starting_structure": "a calculated one from the Alexandria database"}, "values": {"band_gap_eV": 2.35, "gap_type": "direct", "valence_top_at": "zone-boundary point k = (−0.5, 0.5, 0.5)", "conduction_bottom_at": "zone-boundary point k = (−0.5, 0.5, 0.5)", "least_direct_gap_eV": 2.35, "sizes_of_the_largest_moments_within_atomic_spheres_μB": {"Fe": 4.02, "V": 1.53, "O": 0.11}}, "ground_state": {"method": "r²SCAN+U", "program": "dft", "energy_above_hull_meV_per_atom": 27, "band_gap_eV": 1.13, "magnetic_order": "ferrimagnetic"}, "notes_on_the_results": {"notes": ["Both edges belong to the minority spin.", "The conduction bands are as low at the zone-boundary point k = (0.5, 0, −0.5), to within 0.01 eV."]}, "run_times": {"this_property": ["HSE06 single point with band energies (21 atoms, 30 k-points, bands at 6 k-points, spin-polarised): 97 s on 16 vCPUs (AMD EPYC)."]}}